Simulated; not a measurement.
{"formula": "Co7Sb2O12", "space_group": "C2", "property": "Bader charges", "method": {"name": "r²SCAN+U (U = 2.3 eV on Co), with Bader's analysis of the density", "program": "our DFT code", "known_error": "In our tests on over 100 crystals, our DFT code's and VASP's mean charges of an element differed by 0.01 e in the median, and by about 0.3 e at most, in perchlorates, where our DFT code's match a calculation with all the electrons."}, "notes": ["A Bader charge is not an oxidation state: in a salt it's usually smaller, and in an alloy it also counts how the atoms share the space.", "Our own script averages the atoms' charges, and gives any maximum of the density on a bond between two like atoms of a non-metal or metalloid to those atoms.", "The values leave out spin–orbit coupling.", "The remaining notes are on the crystal's structure and ground state.", "In our tests on oxides, the gap in r²SCAN with a U missed measured ones by 0.5 eV on average, and was about as often too wide as too narrow.", "r²SCAN+U can choose the wrong magnetic order, or give one to a crystal that really has none."], "structure": {"cell": {"a": 10.448, "b": 6.099, "c": 15.001, "beta": 90.26}, "sites": [["Co", "2a", 0, 0, 0], ["Co", "2b", 0, 0.4791, 0.5], ["Co", "4c", 0.0042, 0.5038, 0.1302], ["Co", "4c", 0.0838, 0.2469, 0.339], ["Co", "4c", 0.1584, 0.0043, 0.5415], ["Co", "4c", 0.1618, 0.4924, 0.6614], ["Co", "4c", 0.1685, 0.9866, 0.8015], ["Co", "4c", 0.2495, 0.249, 0.9996], ["Sb", "4c", 0.0856, 0.741, 0.3387], ["Sb", "4c", 0.1701, 0.0031, 0.1656], ["O", "4c", 0.0075, 0.511, 0.2637], ["O", "4c", 0.0171, 0.9813, 0.2526], ["O", "4c", 0.0686, 0.7358, 0.5874], ["O", "4c", 0.0755, 0.2613, 0.587], ["O", "4c", 0.0891, 0.2277, 0.0903], ["O", "4c", 0.0923, 0.7752, 0.0891], ["O", "4c", 0.1627, 0.5064, 0.4107], ["O", "4c", 0.1655, 0.9813, 0.4067], ["O", "4c", 0.1676, 0.9981, 0.9287], ["O", "4c", 0.1775, 0.4969, 0.9105], ["O", "4c", 0.2381, 0.7629, 0.2517], ["O", "4c", 0.2436, 0.2188, 0.2503]], "relaxed_in": "r²SCAN+U (U = 2.3 eV on Co)", "starting_structure": "a calculated one from the Materials Project"}, "values": {"mean_charges_e": {"Co": 1.38, "Sb": 3.0, "O": -1.3}, "mean_basin_volumes_Å3": {"Co": 10.2, "Sb": 9.0, "O": 12.5}}, "ground_state": {"method": "r²SCAN+U", "program": "our DFT code", "energy_above_hull_meV_per_atom": 0, "magnetic_order": "ferrimagnetic"}, "run_times": {"this_property": ["Our DFT code, r²SCAN+U single point with Bader charges (42 atoms, 72 k-points, spin-polarised): 7.7 min on 16 vCPUs (Intel Xeon)."]}}